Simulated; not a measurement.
{"formula": "C14H11Cl2N", "space_group": "P2_1", "property": "relaxed structure and formation energy", "method": {"name": "r²SCAN+rVV10", "program": "dft", "known_error": "On molecular and organic crystals with hydrogen in our tests, none with a Hubbard U, it put 14 formation energies 0.1 eV per atom below their measured enthalpies, and made volumes 5% too small, on average. Its competing phases and elements may have used any of our builds. Put on one zero, their energies agreed within 0.13 meV per atom in nine of ten, but about one magnetic run in fifty ended in another state."}, "notes": ["DFT took every step of the relaxation. No distortion of lower symmetry was looked for, except any that an order of spins or orbitals brings, so the crystal may be unstable against one.", "The hull is built from a list of measured and predicted phases of these elements, in the same method. Most of those were relaxed by a learned potential and then loosely by DFT, which in a few left the potential's cell as it was.", "The formation energy leaves out zero-point energy, which matters with so much hydrogen.", "The cohesive energy is relative to free atoms, and not to free molecules.", "An organic compound can lie far above the hull and still keep, since its bonds change only over high barriers.", "The groups are judged by their atoms' distances, and leave out bonds to metals.", "A label such as C1 counts that element's sites, in the structure's order.", "The formation energy is relative to graphite, H₂ molecules, N₂ molecules and Cl₂ molecules.", "Our list of phases has no other structure of this formula, so none was compared.", "In a crystal of molecules, the gap in r²SCAN+rVV10 was typically 35 to 45% narrower than by G₀W₀ in our tests."], "values": {"formation_energy_eV_per_atom": -0.028, "energy_above_hull_meV_per_atom": 238, "cohesive_energy_eV_per_atom": 5.07, "band_gap_eV": 2.4, "gap_is_direct": true, "least_direct_gap_eV": 2.4, "density_g_per_cm3": 1.52, "volume_Å3_per_atom": 10.33, "magnetic_order": "none", "covalent_groups_of_non_metals_per_formula_unit": {"C14H11Cl2N": 1}, "dimensions_of_bonding": 0, "is_polar": true, "nearest_neighbours_Å": {"C–H": 1.08, "C–N": 1.28, "C–C": 1.38, "C–Cl": 1.73}, "neighbours": {"C1": "1 H at 1.09 Å, 1 N at 1.28 Å and 1 C at 1.45 Å (N–C–C 123°)", "C2 and C13": "3 C at 1.39 to 1.50 Å", "C3, C5, C7, C8, C9, C10 and C12": "1 H at 1.08 to 1.09 Å and 2 C at 1.38 to 1.40 Å (C–C–C 118 to 122°)", "C4": "2 C at 1.40 Å and 1 N at 1.40 Å", "C6 and C11": "2 C at 1.39 to 1.40 Å (122° apart) and 1 Cl at 1.73 to 1.74 Å", "C14": "3 H at 1.09 Å and 1 C at 1.50 Å", "H1, H2, H3, H4, H5, H6, H7, H8, H9, H10 and H11": "1 C at 1.08 to 1.09 Å", "N": "2 C at 1.28 and 1.40 Å (119° apart)", "Cl1 and Cl2": "1 C at 1.73 to 1.74 Å"}, "lowest_mixture_of_other_formulas": [{"formula": "C", "share_of_atoms": 0.446}, {"formula": "CH4", "space_group": "I-43m", "share_of_atoms": 0.268, "formation_energy_eV_per_atom": -0.258, "structure_is_from": "the Materials Project"}, {"formula": "NH4(HCl)3Cl", "space_group": "R3c", "share_of_atoms": 0.143, "formation_energy_eV_per_atom": -0.674, "structure_is_by_analogy": true}, {"formula": "NH4Cl", "space_group": "P-43m", "share_of_atoms": 0.143, "formation_energy_eV_per_atom": -0.706, "structure_is_from": "the Materials Project"}], "energy_above_that_mixture_meV_per_atom": 238}, "structure": {"cell": {"a": 9.984, "b": 4.656, "c": 12.555, "beta": 97.47}, "sites": [["C", "2a", 0.0137, 0, 0.248], ["C", "2a", 0.0864, 0.7108, 0.7951], ["C", "2a", 0.1006, 0.7975, 0.903], ["C", "2a", 0.1784, 0.6556, 0.2377], ["C", "2a", 0.1751, 0.5367, 0.3401], ["C", "2a", 0.1717, 0.8425, 0.7292], ["C", "2a", 0.1946, 1.0008, 0.9435], ["C", "2a", 0.2722, 0.3407, 0.3823], ["C", "2a", 0.279, 0.5611, 0.1785], ["C", "2a", 0.2693, 0.0416, 0.768], ["C", "2a", 0.2798, 0.1174, 0.8756], ["C", "2a", 0.3759, 0.3649, 0.2213], ["C", "2a", 0.3754, 0.2529, 0.3243], ["C", "2a", 0.4798, 0.0407, 0.3704], ["H", "2a", 0.0247, 0.9735, 0.3351], ["H", "2a", 0.0348, 0.7022, 0.9556], ["H", "2a", 0.0937, 0.59, 0.3859], ["H", "2a", 0.202, 0.0663, 0.0269], ["H", "2a", 0.267, 0.2507, 0.4615], ["H", "2a", 0.2816, 0.6462, 0.0985], ["H", "2a", 0.3357, 0.1336, 0.7156], ["H", "2a", 0.4537, 0.2977, 0.1738], ["H", "2a", 0.4383, 0.8228, 0.3665], ["H", "2a", 0.4335, 0.5435, 0.6742], ["H", "2a", 0.5157, 0.0873, 0.4546], ["N", "2a", 0.0856, 0.8575, 0.189], ["Cl", "2a", 0.1608, 0.7593, 0.593], ["Cl", "2a", 0.4024, 0.3632, 0.9253]], "relaxed_in": "r²SCAN+rVV10", "before_relaxation": {"source": "a measured one from the Crystallography Open Database", "space_group": "P2_1", "cell": {"a": 10.107, "b": 4.747, "c": 12.992, "beta": 95.67}, "sites": [["C", "2a", 0.009, 0, 0.2472], ["C", "2a", 0.0887, 0.7076, 0.7961], ["C", "2a", 0.1005, 0.783, 0.9002], ["C", "2a", 0.1724, 0.6618, 0.2415], ["C", "2a", 0.1728, 0.5642, 0.3425], ["C", "2a", 0.1749, 0.8426, 0.7343], ["C", "2a", 0.192, 0.9769, 0.941], ["C", "2a", 0.2663, 0.3691, 0.3822], ["C", "2a", 0.267, 0.5477, 0.1822], ["C", "2a", 0.2697, 0.0334, 0.7729], ["C", "2a", 0.2778, 0.098, 0.877], ["C", "2a", 0.3592, 0.355, 0.2228], ["C", "2a", 0.3619, 0.2646, 0.3246], ["C", "2a", 0.4635, 0.0535, 0.3693], ["H", "2a", 0.0179, 0.9711, 0.3183], ["H", "2a", 0.0443, 0.6989, 0.9437], ["H", "2a", 0.1096, 0.6308, 0.3839], ["H", "2a", 0.1962, 0.026, 0.0105], ["H", "2a", 0.2641, 0.307, 0.4499], ["H", "2a", 0.2676, 0.6033, 0.1136], ["H", "2a", 0.3269, 0.1167, 0.73], ["H", "2a", 0.4211, 0.2836, 0.1812], ["H", "2a", 0.4456, 0.8734, 0.3373], ["H", "2a", 0.4492, 0.6152, 0.6436], ["H", "2a", 0.4587, 0.0378, 0.4425], ["N", "2a", 0.0815, 0.8588, 0.1928], ["Cl", "2a", 0.1669, 0.7743, 0.6018], ["Cl", "2a", 0.398, 0.3351, 0.9274]]}}, "measured": ["Measured at an unlisted temperature: a = 10.107 Å, b = 4.747 Å, c = 12.992 Å and β = 95.67° (Tahir et al., Acta Crystallographica E, 2010; COD 2227385). The relaxed volume is 6.7% smaller. In the measured cell, the relaxed fractional coordinates put every atom but H within 0.18 Å of its measured place, and every H within 0.63 Å. A measured place of H is often rough, above all where it was found with X-rays, which hardly see H and put it too near the atom that it is bonded to."], "notes_on_the_results": {"notes": ["Its volume ends 7% smaller than in the measured structure from which it began. The calculation leaves out thermal and zero-point expansion.", "The strongest bonds, judged by their lengths, form separate C₁₄H₁₁NCl₂ groups, and the shortest contact between those is H–H at 2.24 Å. Between atoms other than H it is C–C at 3.11 Å.", "No moments survive from a start with parallel spins.", "The band gap is direct, at the zone-boundary point k = (0.5, 0.5, −0.5). Here k is in the reciprocal axes of the conventional cell."]}, "run_times": {"relaxation_and_ground_state": ["The learned potential PET-MAD, first guess at the structure, which DFT may not use (56 atoms): 36 s on 4 vCPUs (AMD EPYC).", "r²SCAN+rVV10 single point, 2 runs (56 atoms, 16 k-points, spin-polarised): 16 to 18 s each on 16 vCPUs.", "r²SCAN+rVV10 relaxation, 6 runs (56 atoms): from 10 s (16 k-points, 2 steps) to 44 s (16 k-points, 14 steps) on 16 vCPUs (AMD EPYC), summing to 3.0 min.", "r²SCAN+rVV10 single point with band energies, 2 runs (56 atoms, 16 k-points): 17 s (bands at 21 k-points) and 30 s (bands at 61 k-points) on 16 vCPUs (AMD EPYC).", "Together these used 71 vCPU-minutes."]}}